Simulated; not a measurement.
{"material": "monolayer GaS on Ta₂Se", "family": "contacts to monolayer semiconductors", "design": {"channel": "GaS", "contact": "Ta2Se", "face": null}, "system": "monolayer GaS on Ta₂Se", "channel": "GaS", "contact": "Ta₂Se", "contact_structure": "tetragonal", "contact_face": "(001)", "method": "One unstrained sheet on a slab of the contact, relaxed in r²SCAN+rVV10 by our DFT code, with 0.1 eV of Gaussian smearing, from a structure that the learned potential PET-MAD had chosen and relaxed. The free sheet's HSE06 band edges, with spin–orbit shifts from r²SCAN in VASP, are placed by the electrostatic potential at the sheet's innermost atoms. The values are the cells' weighted mean.", "check_against_measurements": {"summary": "Against published spectra of 18 monolayers on clean conductors (such as those of Bruix et al.), hole barriers were 0.20 eV off (root mean square, and 0.64 at worst), and the change from one channel to another 0.13 eV off, while three monolayer transistors' electron barriers (Xing et al. and Liu et al.) were 0.16 to 0.63 eV under the calculated ones. The change from one contact to another is much less sure: in those spectra it was 0.23 eV off, no better than predicting no change (0.20), and in devices, mostly of thicker flakes that were calculated as one sheet, it was 0.34 eV off against 0.42, a gain that rests on one laboratory's series, with only 5 of 14 large calculated changes measured at half their size or more. One more measured contact gave no result, as its relaxation didn't settle. A later comparison, with one spectrum each of MoSSe, WSSe, PtTe₂, phosphorene, arsenene and PbI₂ (such as that of Sakano et al.), was worse: their hole barriers were 0.38 eV off (0.73 for phosphorene), and a change of channel 0.41 eV, against 0.73 for predicting none. Beyond those, only the dichalcogenides of Mo and W, PtSe₂, InSe and GaSe were compared. The other properties, the metallic compounds and most of the other contacts weren't.", "properties": {"electron barrier": {"bar": "missed, with an error of 0.23 eV in a change of contact in spectra, against 0.20 for predicting no change, though it met the bar in devices and, over all the spectra, for a change of channel", "least_change_taken_as_resolved": "0.45 eV"}, "hole barrier": {"bar": "missed, with an error of 0.23 eV in a change of contact in spectra, against 0.20 for predicting no change, though it met the bar in devices and, over all the spectra, for a change of channel", "least_change_taken_as_resolved": "0.45 eV"}}, "failed": {"a barrier's change between two contacts, against spectra": "an error in a change of 0.23 eV, against a bar of 0.40 and 0.20 for predicting no change, though it beat that against devices"}}, "limits": "This is an ideal, clean and static contact to an undoped sheet, unlike a metal that is evaporated straight onto one. The free sheet's edges are moved rigidly, which leaves out the contact's screening of the gap and the mixing of their states. Barriers read from transistors can be far lower. Only pure Fe, Co and Ni have spin, and no charge density wave is looked for, though a contact's free top layer can relax into one. The sheet can shift one thin slab's work function by up to about 0.3 eV.", "definitions": "The electron barrier is the sheet's conduction edge less the Fermi level, and the hole barrier the Fermi level less its valence edge. The spacing is between the two facing planes of atoms. The work of separation parts the two without letting either relax.", "free_sheet": {"structure": "GaSe type", "lattice_A": [3.576, 3.576], "ionisation_energy_eV": 6.808, "electron_affinity_eV": 3.534}, "values": {"electron_barrier_eV": 0.38, "hole_barrier_eV": 2.895, "work_function_of_slab_underside_eV": 3.777, "vacuum_level_change_on_adding_sheet_eV": 0.14, "rigid_work_of_separation_J_per_m2": 0.29, "spacing_between_outer_planes_A": 3.318}, "cells": [{"contact_thickness": "1 layer", "contact_strains": [0.0073, -0.0307], "area_A2": 166.11, "weight": 0.662, "values": {"electron_barrier_eV": 0.355, "hole_barrier_eV": 2.92, "work_function_of_slab_underside_eV": 3.732, "vacuum_level_change_on_adding_sheet_eV": 0.161, "rigid_work_of_separation_J_per_m2": 0.294, "spacing_between_outer_planes_A": 3.314}, "largest_force_eV_per_A": 0.02, "structure_from_learned_potential": {"cell_A": [[-10.728, 0.0, 0.0], [5.364, -15.484, 0.0], [0.0, 0.0, 29.227]], "symbols": ["Ga", "Ga", "S", "S", "Ga", "Ga", "S", "S", "Ga", "Ga", "S", "S", "Ga", "Ga", "S", "S", "Ga", "Ga", "S", "S", "Ga", "Ga", "S", "S", "Ga", "Ga", "S", "S", "Ga", "Ga", "S", "S", "Ga", "Ga", "S", "S", "Ga", "Ga", "S", "S", "Ga", "Ga", "S", "S", "Ga", "Ga", "S", "S", "Ga", "Ga", "S", "S", "Ga", "Ga", "S", "S", "Ga", "Ga", "S", "S", "Se", "Se", "Se", "Se", "Se", "Se", "Se", "Se", "Se", "Se", "Se", "Se", "Se", "Se", "Se", "Ta", "Ta", "Ta", "Ta", "Ta", "Ta", "Ta", "Ta", "Ta", "Ta", "Ta", "Ta", "Ta", "Ta", "Ta", "Ta", "Ta", "Ta", "Ta", "Ta", "Ta", "Ta", "Ta", "Ta", "Ta", "Ta", "Ta", "Ta", "Ta", "Ta", "Ta", "Ta", "Ta", "Ta", "Ta", "Ta", "Ta", "Ta", "Ta", "Ta", "Ta", "Ta", "Ta", "Ta", "Ta", "Ta", "Ta", "Ta", "Ta", "Ta", "Ta", "Ta", "Ta", "Ta", "Ta", "Ta", "Ta", "Ta", "Ta", "Ta", "Se", "Se", "Se", "Se", "Se", "Se", "Se", "Se", "Se", "Se", "Se", "Se", "Se", "Se", "Se"], "positions_A": [[-4.52, -18.943, 21.129], [-4.511, -18.942, 18.679], [-4.524, -16.882, 22.22], [-4.52, -16.87, 17.594], [-6.308, -15.845, 21.147], [-6.301, -15.843, 18.7], [-6.316, -13.776, 22.22], [-6.324, -13.785, 17.594], [-8.1, -12.744, 21.138], [-8.104, -12.744, 18.692], [-8.104, -10.674, 22.203], [-8.123, -10.696, 17.57], [-9.89, -9.649, 21.12], [-9.901, -9.653, 18.67], [-9.884, -7.585, 22.195], [-9.893, -7.596, 17.561], [-0.951, -18.942, 21.132], [-0.95, -18.937, 18.684], [-0.956, -16.878, 22.22], [-0.943, -16.857, 17.622], [-2.742, -15.841, 21.144], [-2.744, -15.833, 18.698], [-2.751, -13.772, 22.219], [-2.754, -13.766, 17.613], [-4.537, -12.739, 21.134], [-4.549, -12.731, 18.685], [-4.539, -10.67, 22.2], [-4.55, -10.676, 17.573], [-6.323, -9.643, 21.111], [-6.339, -9.638, 18.656], [-6.318, -7.581, 22.192], [-6.322, -7.576, 17.547], [-8.102, -6.552, 21.108], [-8.105, -6.55, 18.654], [-8.1, -4.496, 22.204], [-8.092, -4.477, 17.565], [2.636, -18.947, 21.142], [2.645, -18.952, 18.699], [2.634, -16.882, 22.226], [2.636, -16.881, 17.626], [0.843, -15.85, 21.16], [0.849, -15.853, 18.721], [0.838, -13.773, 22.22], [0.824, -13.789, 17.64], [-0.957, -12.745, 21.152], [-0.968, -12.745, 18.711], [-0.955, -10.669, 22.205], [-0.974, -10.693, 17.602], [-2.747, -9.646, 21.124], [-2.764, -9.648, 18.676], [-2.742, -7.58, 22.195], [-2.743, -7.586, 17.577], [-4.53, -6.554, 21.113], [-4.536, -6.555, 18.664], [-4.526, -4.493, 22.202], [-4.514, -4.474, 17.6], [-0.946, -6.557, 21.121], [-0.945, -6.564, 18.67], [-0.94, -4.496, 22.209], [-0.937, -4.492, 17.59], [-6.436, -2.067, 14.266], [-3.225, -1.021, 14.261], [0.0, 0.006, 14.301], [-5.367, -5.16, 14.282], [-2.153, -4.118, 14.287], [1.07, -3.093, 14.302], [-4.286, -8.256, 14.303], [-1.071, -7.218, 14.301], [2.148, -6.191, 14.298], [-3.205, -11.355, 14.302], [0.012, -10.317, 14.283], [3.224, -9.284, 14.294], [-2.134, -14.455, 14.278], [1.08, -13.413, 14.258], [4.298, -12.379, 14.298], [-8.588, -1.032, 13.043], [-5.366, 0.002, 13.028], [3.228, -14.444, 13.037], [-7.517, -4.13, 13.039], [-4.293, -3.097, 13.034], [-1.069, -2.06, 13.044], [-6.436, -7.226, 13.042], [-3.218, -6.194, 13.048], [0.001, -5.158, 13.048], [-5.358, -10.319, 13.048], [-2.144, -9.286, 13.051], [1.076, -8.252, 13.042], [-4.289, -13.415, 13.049], [-1.072, -12.381, 13.039], [2.155, -11.348, 13.036], [-6.437, -2.067, 11.405], [-3.217, -1.032, 11.403], [0.002, 0.0, 11.414], [-5.364, -5.163, 11.41], [-2.145, -4.129, 11.411], [1.073, -3.098, 11.416], [-4.288, -8.259, 11.417], [-1.071, -7.226, 11.416], [2.147, -6.195, 11.415], [-3.214, -11.356, 11.416], [0.004, -10.322, 11.41], [3.222, -9.29, 11.414], [-2.144, -14.453, 11.407], [1.076, -13.419, 11.403], [4.296, -12.386, 11.414], [-8.582, -1.032, 9.864], [-5.364, 0.0, 9.864], [3.218, -14.452, 9.864], [-7.509, -4.129, 9.864], [-4.291, -3.097, 9.864], [-1.073, -2.065, 9.864], [-6.437, -7.226, 9.864], [-3.218, -6.194, 9.864], [0.0, -5.161, 9.864], [-5.364, -10.323, 9.864], [-2.146, -9.29, 9.864], [1.073, -8.258, 9.864], [-4.291, -13.42, 9.864], [-1.073, -12.387, 9.864], [2.146, -11.355, 9.864], [-6.437, -2.065, 8.235], [-3.218, -1.032, 8.235], [0.0, 0.0, 8.235], [-5.364, -5.161, 8.235], [-2.146, -4.129, 8.235], [1.073, -3.097, 8.235], [-4.291, -8.258, 8.235], [-1.073, -7.226, 8.235], [2.146, -6.194, 8.235], [-3.218, -11.355, 8.235], [0.0, -10.323, 8.235], [3.218, -9.29, 8.235], [-2.146, -14.452, 8.235], [1.073, -13.42, 8.235], [4.291, -12.387, 8.235], [-8.582, -1.032, 7.0], [-5.364, 0.0, 7.0], [3.218, -14.452, 7.0], [-7.509, -4.129, 7.0], [-4.291, -3.097, 7.0], [-1.073, -2.065, 7.0], [-6.437, -7.226, 7.0], [-3.218, -6.194, 7.0], [0.0, -5.161, 7.0], [-5.364, -10.323, 7.0], [-2.146, -9.29, 7.0], [1.073, -8.258, 7.0], [-4.291, -13.42, 7.0], [-1.073, -12.387, 7.0], [2.146, -11.355, 7.0]]}, "structure_after_dft": {"cell_A": [[-10.728, 0.0, 0.0], [5.364, -15.484, 0.0], [0.0, 0.0, 29.227]], "symbols": ["Ga", "Ga", "S", "S", "Ga", "Ga", "S", "S", "Ga", "Ga", "S", "S", "Ga", "Ga", "S", "S", "Ga", "Ga", "S", "S", "Ga", "Ga", "S", "S", "Ga", "Ga", "S", "S", "Ga", "Ga", "S", "S", "Ga", "Ga", "S", "S", "Ga", "Ga", "S", "S", "Ga", "Ga", "S", "S", "Ga", "Ga", "S", "S", "Ga", "Ga", "S", "S", "Ga", "Ga", "S", "S", "Ga", "Ga", "S", "S", "Se", "Se", "Se", "Se", "Se", "Se", "Se", "Se", "Se", "Se", "Se", "Se", "Se", "Se", "Se", "Ta", "Ta", "Ta", "Ta", "Ta", "Ta", "Ta", "Ta", "Ta", "Ta", "Ta", "Ta", "Ta", "Ta", "Ta", "Ta", "Ta", "Ta", "Ta", "Ta", "Ta", "Ta", "Ta", "Ta", "Ta", "Ta", "Ta", "Ta", "Ta", "Ta", "Ta", "Ta", "Ta", "Ta", "Ta", "Ta", "Ta", "Ta", "Ta", "Ta", "Ta", "Ta", "Ta", "Ta", "Ta", "Ta", "Ta", "Ta", "Ta", "Ta", "Ta", "Ta", "Ta", "Ta", "Ta", "Ta", "Ta", "Ta", "Ta", "Ta", "Se", "Se", "Se", "Se", "Se", "Se", "Se", "Se", "Se", "Se", "Se", "Se", "Se", "Se", "Se"], "positions_A": [[-4.51, -18.936, 21.122], [-4.498, -18.934, 18.683], [-4.516, -16.881, 22.22], [-4.51, -16.863, 17.621], [-6.301, -15.84, 21.152], [-6.292, -15.839, 18.717], [-6.313, -13.77, 22.218], [-6.318, -13.787, 17.622], [-8.1, -12.742, 21.136], [-8.099, -12.745, 18.7], [-8.102, -10.666, 22.185], [-8.112, -10.699, 17.585], [-9.89, -9.645, 21.101], [-9.892, -9.652, 18.661], [-9.878, -7.58, 22.169], [-9.881, -7.591, 17.57], [-0.94, -18.936, 21.125], [-0.934, -18.931, 18.687], [-0.948, -16.878, 22.219], [-0.934, -16.849, 17.647], [-2.735, -15.836, 21.149], [-2.734, -15.831, 18.714], [-2.747, -13.766, 22.215], [-2.749, -13.766, 17.638], [-4.534, -12.735, 21.131], [-4.542, -12.731, 18.694], [-4.536, -10.662, 22.185], [-4.541, -10.679, 17.586], [-6.32, -9.639, 21.092], [-6.328, -9.639, 18.649], [-6.312, -7.577, 22.167], [-6.307, -7.574, 17.558], [-8.095, -6.546, 21.085], [-8.092, -6.545, 18.641], [-8.09, -4.495, 22.187], [-8.078, -4.467, 17.581], [2.644, -18.941, 21.137], [2.657, -18.944, 18.705], [2.641, -16.88, 22.224], [2.646, -16.872, 17.656], [0.848, -15.843, 21.165], [0.855, -15.846, 18.736], [0.839, -13.767, 22.219], [0.832, -13.788, 17.658], [-0.954, -12.741, 21.146], [-0.96, -12.744, 18.714], [-0.953, -10.662, 22.188], [-0.965, -10.693, 17.614], [-2.745, -9.641, 21.106], [-2.754, -9.644, 18.668], [-2.734, -7.575, 22.172], [-2.73, -7.578, 17.586], [-4.522, -6.547, 21.095], [-4.522, -6.546, 18.655], [-4.517, -4.492, 22.191], [-4.498, -4.463, 17.611], [-0.939, -6.551, 21.099], [-0.934, -6.556, 18.661], [-0.929, -4.496, 22.194], [-0.922, -4.481, 17.607], [-6.44, -2.071, 14.277], [-3.226, -1.025, 14.277], [-0.001, 0.003, 14.308], [-5.37, -5.164, 14.29], [-2.158, -4.124, 14.3], [1.066, -3.098, 14.307], [-4.288, -8.26, 14.309], [-1.075, -7.224, 14.306], [2.143, -6.194, 14.301], [-3.206, -11.361, 14.308], [0.008, -10.321, 14.286], [3.223, -9.287, 14.296], [-2.138, -14.46, 14.288], [1.076, -13.415, 14.27], [4.297, -12.381, 14.302], [-8.589, -1.035, 13.051], [-5.366, -0.001, 13.037], [3.226, -14.447, 13.046], [-7.518, -4.134, 13.046], [-4.294, -3.099, 13.044], [-1.073, -2.063, 13.054], [-6.436, -7.227, 13.048], [-3.22, -6.195, 13.056], [-0.004, -5.162, 13.056], [-5.356, -10.321, 13.056], [-2.146, -9.29, 13.058], [1.074, -8.255, 13.048], [-4.289, -13.419, 13.057], [-1.073, -12.386, 13.046], [2.154, -11.35, 13.042], [-6.44, -2.067, 11.415], [-3.218, -1.032, 11.415], [0.0, 0.0, 11.422], [-5.365, -5.163, 11.418], [-2.146, -4.129, 11.421], [1.07, -3.098, 11.422], [-4.29, -8.259, 11.423], [-1.074, -7.226, 11.423], [2.144, -6.194, 11.421], [-3.217, -11.355, 11.423], [0.001, -10.322, 11.418], [3.221, -9.289, 11.42], [-2.146, -14.453, 11.418], [1.075, -13.418, 11.413], [4.295, -12.385, 11.421], [-8.582, -1.032, 9.871], [-5.364, 0.0, 9.871], [3.218, -14.452, 9.871], [-7.509, -4.129, 9.871], [-4.291, -3.097, 9.871], [-1.073, -2.065, 9.871], [-6.437, -7.226, 9.871], [-3.218, -6.194, 9.871], [0.0, -5.161, 9.871], [-5.364, -10.323, 9.871], [-2.146, -9.29, 9.871], [1.073, -8.258, 9.871], [-4.291, -13.42, 9.871], [-1.073, -12.387, 9.871], [2.146, -11.355, 9.871], [-6.437, -2.065, 8.243], [-3.218, -1.032, 8.243], [0.0, 0.0, 8.243], [-5.364, -5.161, 8.243], [-2.146, -4.129, 8.243], [1.073, -3.097, 8.243], [-4.291, -8.258, 8.243], [-1.073, -7.226, 8.243], [2.146, -6.194, 8.243], [-3.218, -11.355, 8.243], [0.0, -10.323, 8.243], [3.218, -9.29, 8.243], [-2.146, -14.452, 8.243], [1.073, -13.42, 8.243], [4.291, -12.387, 8.243], [-8.582, -1.032, 6.993], [-5.364, 0.0, 6.993], [3.218, -14.452, 6.993], [-7.509, -4.129, 6.993], [-4.291, -3.097, 6.993], [-1.073, -2.065, 6.993], [-6.437, -7.226, 6.993], [-3.218, -6.194, 6.993], [0.0, -5.161, 6.993], [-5.364, -10.323, 6.993], [-2.146, -9.29, 6.993], [1.073, -8.258, 6.993], [-4.291, -13.42, 6.993], [-1.073, -12.387, 6.993], [2.146, -11.355, 6.993]]}}, {"contact_thickness": "1 layer", "contact_strains": [0.0426, 0.0033], "area_A2": 166.11, "weight": 0.338, "values": {"electron_barrier_eV": 0.428, "hole_barrier_eV": 2.846, "work_function_of_slab_underside_eV": 3.867, "vacuum_level_change_on_adding_sheet_eV": 0.099, "rigid_work_of_separation_J_per_m2": 0.283, "spacing_between_outer_planes_A": 3.326}, "largest_force_eV_per_A": 0.015, "structure_from_learned_potential": {"cell_A": [[-5.364, -9.291, 0.0], [12.516, -9.291, 0.0], [0.0, 0.0, 28.979]], "symbols": ["Ga", "Ga", "S", "S", "Ga", "Ga", "S", "S", "Ga", "Ga", "S", "S", "Ga", "Ga", "S", "S", "Ga", "Ga", "S", "S", "Ga", "Ga", "S", "S", "Ga", "Ga", "S", "S", "Ga", "Ga", "S", "S", "Ga", "Ga", "S", "S", "Ga", "Ga", "S", "S", "Ga", "Ga", "S", "S", "Ga", "Ga", "S", "S", "Ga", "Ga", "S", "S", "Ga", "Ga", "S", "S", "Ga", "Ga", "S", "S", "Se", "Se", "Se", "Se", "Se", "Se", "Se", "Se", "Se", "Se", "Se", "Se", "Se", "Se", "Ta", "Ta", "Ta", "Ta", "Ta", "Ta", "Ta", "Ta", "Ta", "Ta", "Ta", "Ta", "Ta", "Ta", "Ta", "Ta", "Ta", "Ta", "Ta", "Ta", "Ta", "Ta", "Ta", "Ta", "Ta", "Ta", "Ta", "Ta", "Ta", "Ta", "Ta", "Ta", "Ta", "Ta", "Ta", "Ta", "Ta", "Ta", "Ta", "Ta", "Ta", "Ta", "Ta", "Ta", "Ta", "Ta", "Ta", "Ta", "Ta", "Ta", "Ta", "Ta", "Ta", "Ta", "Ta", "Ta", "Se", "Se", "Se", "Se", "Se", "Se", "Se", "Se", "Se", "Se", "Se", "Se", "Se", "Se"], "positions_A": [[3.68, -19.101, 20.893], [3.679, -19.098, 18.441], [3.681, -17.034, 21.974], [3.675, -17.019, 17.37], [1.892, -16.0, 20.905], [1.892, -15.995, 18.464], [1.892, -13.932, 21.977], [1.901, -13.936, 17.367], [0.104, -12.903, 20.898], [0.106, -12.905, 18.449], [0.1, -10.84, 21.979], [0.096, -10.845, 17.352], [9.043, -22.194, 20.893], [9.043, -22.195, 18.44], [9.04, -20.13, 21.976], [9.036, -20.135, 17.338], [7.255, -19.101, 20.89], [7.25, -19.101, 18.436], [7.256, -17.034, 21.972], [7.251, -17.029, 17.351], [5.47, -16.0, 20.896], [5.471, -15.992, 18.448], [5.47, -13.934, 21.975], [5.476, -13.928, 17.35], [3.682, -12.903, 20.897], [3.689, -12.901, 18.448], [3.679, -10.839, 21.979], [3.672, -10.837, 17.354], [1.889, -9.812, 20.9], [1.884, -9.82, 18.455], [1.888, -7.743, 21.977], [1.883, -7.751, 17.383], [10.829, -19.102, 20.895], [10.822, -19.107, 18.445], [10.829, -17.034, 21.974], [10.824, -17.041, 17.359], [9.044, -16.001, 20.893], [9.038, -15.997, 18.443], [9.045, -13.935, 21.972], [9.049, -13.936, 17.34], [7.258, -12.903, 20.893], [7.265, -12.897, 18.438], [7.256, -10.839, 21.976], [7.25, -10.83, 17.342], [5.467, -9.811, 20.897], [5.464, -9.816, 18.451], [5.466, -7.744, 21.977], [5.462, -7.737, 17.392], [3.677, -6.71, 20.904], [3.669, -6.709, 18.464], [3.678, -4.642, 21.977], [3.685, -4.656, 17.362], [12.617, -16.001, 20.898], [12.607, -16.0, 18.452], [12.618, -13.934, 21.974], [12.623, -13.945, 17.346], [10.832, -12.903, 20.89], [10.834, -12.9, 18.434], [10.831, -10.84, 21.974], [10.824, -10.835, 17.331], [-1.906, -9.948, 14.069], [-1.267, -6.626, 14.057], [-0.637, -3.313, 14.061], [0.005, -0.001, 14.064], [1.545, -10.612, 14.063], [2.185, -7.29, 14.033], [2.803, -3.973, 14.054], [4.336, -14.603, 14.063], [4.992, -11.283, 14.063], [5.628, -7.965, 14.026], [6.249, -4.643, 14.05], [7.792, -15.262, 14.068], [8.436, -11.947, 14.064], [9.072, -8.636, 14.048], [1.406, -1.985, 12.866], [-3.319, -7.961, 12.872], [-2.681, -4.644, 12.866], [10.475, -10.618, 12.863], [-0.512, -11.938, 12.868], [0.128, -8.624, 12.867], [0.767, -5.304, 12.86], [7.667, -6.636, 12.862], [2.94, -12.608, 12.87], [3.58, -9.292, 12.861], [4.215, -5.967, 12.856], [5.75, -16.59, 12.869], [6.389, -13.274, 12.869], [7.028, -9.959, 12.86], [-1.913, -9.953, 11.279], [-1.274, -6.636, 11.274], [-0.636, -3.318, 11.275], [0.002, -0.001, 11.277], [1.536, -10.618, 11.276], [2.175, -7.3, 11.265], [2.812, -3.98, 11.272], [4.344, -14.601, 11.276], [4.983, -11.284, 11.276], [5.622, -7.964, 11.262], [6.26, -4.645, 11.271], [7.793, -15.265, 11.279], [8.431, -11.947, 11.277], [9.07, -8.629, 11.27], [1.405, -1.991, 9.762], [-3.32, -7.963, 9.762], [-2.682, -4.645, 9.762], [10.472, -10.618, 9.762], [-0.511, -11.945, 9.762], [0.128, -8.627, 9.762], [0.766, -5.309, 9.762], [7.663, -6.636, 9.762], [2.937, -12.609, 9.762], [3.576, -9.29, 9.762], [4.214, -5.972, 9.762], [5.747, -16.59, 9.762], [6.386, -13.272, 9.762], [7.024, -9.954, 9.762], [-1.916, -9.954, 8.174], [-1.277, -6.636, 8.174], [-0.639, -3.318, 8.174], [0.0, 0.0, 8.174], [1.532, -10.618, 8.174], [2.171, -7.3, 8.174], [2.81, -3.982, 8.174], [4.342, -14.599, 8.174], [4.981, -11.281, 8.174], [5.619, -7.963, 8.174], [6.258, -4.645, 8.174], [7.79, -15.263, 8.174], [8.429, -11.945, 8.174], [9.068, -8.627, 8.174], [1.405, -1.991, 7.0], [-3.32, -7.963, 7.0], [-2.682, -4.645, 7.0], [10.472, -10.618, 7.0], [-0.511, -11.945, 7.0], [0.128, -8.627, 7.0], [0.766, -5.309, 7.0], [7.663, -6.636, 7.0], [2.937, -12.609, 7.0], [3.576, -9.29, 7.0], [4.214, -5.972, 7.0], [5.747, -16.59, 7.0], [6.386, -13.272, 7.0], [7.024, -9.954, 7.0]]}, "structure_after_dft": {"cell_A": [[-5.364, -9.291, 0.0], [12.516, -9.291, 0.0], [0.0, 0.0, 28.979]], "symbols": ["Ga", "Ga", "S", "S", "Ga", "Ga", "S", "S", "Ga", "Ga", "S", "S", "Ga", "Ga", "S", "S", "Ga", "Ga", "S", "S", "Ga", "Ga", "S", "S", "Ga", "Ga", "S", "S", "Ga", "Ga", "S", "S", "Ga", "Ga", "S", "S", "Ga", "Ga", "S", "S", "Ga", "Ga", "S", "S", "Ga", "Ga", "S", "S", "Ga", "Ga", "S", "S", "Ga", "Ga", "S", "S", "Ga", "Ga", "S", "S", "Se", "Se", "Se", "Se", "Se", "Se", "Se", "Se", "Se", "Se", "Se", "Se", "Se", "Se", "Ta", "Ta", "Ta", "Ta", "Ta", "Ta", "Ta", "Ta", "Ta", "Ta", "Ta", "Ta", "Ta", "Ta", "Ta", "Ta", "Ta", "Ta", "Ta", "Ta", "Ta", "Ta", "Ta", "Ta", "Ta", "Ta", "Ta", "Ta", "Ta", "Ta", "Ta", "Ta", "Ta", "Ta", "Ta", "Ta", "Ta", "Ta", "Ta", "Ta", "Ta", "Ta", "Ta", "Ta", "Ta", "Ta", "Ta", "Ta", "Ta", "Ta", "Ta", "Ta", "Ta", "Ta", "Ta", "Ta", "Se", "Se", "Se", "Se", "Se", "Se", "Se", "Se", "Se", "Se", "Se", "Se", "Se", "Se"], "positions_A": [[3.683, -19.093, 20.877], [3.68, -19.089, 18.437], [3.695, -17.034, 21.968], [3.675, -17.006, 17.399], [1.896, -15.994, 20.925], [1.897, -15.988, 18.495], [1.901, -13.927, 21.992], [1.907, -13.931, 17.413], [0.105, -12.904, 20.916], [0.109, -12.909, 18.479], [0.09, -10.839, 21.989], [0.097, -10.852, 17.392], [9.043, -22.197, 20.885], [9.044, -22.205, 18.444], [9.03, -20.132, 21.956], [9.037, -20.145, 17.353], [7.255, -19.098, 20.864], [7.249, -19.1, 18.423], [7.262, -17.036, 21.947], [7.25, -17.024, 17.363], [5.475, -15.991, 20.888], [5.476, -15.982, 18.453], [5.488, -13.929, 21.966], [5.479, -13.916, 17.376], [3.69, -12.897, 20.91], [3.696, -12.893, 18.473], [3.682, -10.837, 21.994], [3.671, -10.829, 17.399], [1.886, -9.815, 20.923], [1.879, -9.825, 18.489], [1.878, -7.744, 21.988], [1.89, -7.759, 17.429], [10.824, -19.105, 20.892], [10.816, -19.116, 18.454], [10.82, -17.036, 21.96], [10.828, -17.052, 17.382], [9.044, -15.997, 20.872], [9.041, -15.994, 18.434], [9.054, -13.932, 21.944], [9.052, -13.933, 17.343], [7.268, -12.894, 20.876], [7.274, -12.888, 18.435], [7.269, -10.838, 21.966], [7.245, -10.816, 17.365], [5.468, -9.807, 20.913], [5.464, -9.808, 18.478], [5.471, -7.743, 21.993], [5.466, -7.731, 17.439], [3.674, -6.71, 20.932], [3.671, -6.714, 18.502], [3.672, -4.638, 21.986], [3.695, -4.666, 17.402], [12.612, -16.003, 20.899], [12.607, -16.009, 18.465], [12.614, -13.931, 21.956], [12.63, -13.958, 17.36], [10.837, -12.901, 20.86], [10.839, -12.901, 18.417], [10.835, -10.84, 21.942], [10.822, -10.832, 17.336], [-1.907, -9.945, 14.069], [-1.272, -6.629, 14.058], [-0.64, -3.313, 14.058], [0.002, 0.001, 14.063], [1.543, -10.614, 14.064], [2.179, -7.293, 14.04], [2.803, -3.972, 14.053], [4.328, -14.608, 14.063], [4.987, -11.289, 14.063], [5.622, -7.967, 14.034], [6.245, -4.644, 14.052], [7.785, -15.266, 14.069], [8.431, -11.952, 14.063], [9.067, -8.635, 14.047], [1.406, -1.982, 12.868], [-3.318, -7.96, 12.872], [-2.683, -4.647, 12.87], [10.474, -10.621, 12.865], [-0.511, -11.936, 12.868], [0.13, -8.624, 12.867], [0.766, -5.302, 12.861], [7.662, -6.636, 12.859], [2.938, -12.61, 12.87], [3.58, -9.297, 12.861], [4.212, -5.966, 12.856], [5.747, -16.591, 12.869], [6.386, -13.28, 12.872], [7.026, -9.965, 12.86], [-1.915, -9.952, 11.27], [-1.277, -6.635, 11.266], [-0.639, -3.317, 11.267], [0.001, 0.001, 11.268], [1.533, -10.618, 11.268], [2.171, -7.299, 11.26], [2.809, -3.978, 11.264], [4.342, -14.6, 11.268], [4.981, -11.285, 11.268], [5.62, -7.964, 11.257], [6.257, -4.643, 11.264], [7.79, -15.264, 11.27], [8.429, -11.948, 11.268], [9.068, -8.629, 11.262], [1.405, -1.991, 9.779], [-3.32, -7.963, 9.779], [-2.682, -4.645, 9.779], [10.472, -10.618, 9.779], [-0.511, -11.945, 9.779], [0.128, -8.627, 9.779], [0.766, -5.309, 9.779], [7.663, -6.636, 9.779], [2.937, -12.609, 9.779], [3.576, -9.29, 9.779], [4.214, -5.972, 9.779], [5.747, -16.59, 9.779], [6.386, -13.272, 9.779], [7.024, -9.954, 9.779], [-1.916, -9.954, 8.181], [-1.277, -6.636, 8.181], [-0.639, -3.318, 8.181], [0.0, 0.0, 8.181], [1.532, -10.618, 8.181], [2.171, -7.3, 8.181], [2.81, -3.982, 8.181], [4.342, -14.599, 8.181], [4.981, -11.281, 8.181], [5.619, -7.963, 8.181], [6.258, -4.645, 8.181], [7.79, -15.263, 8.181], [8.429, -11.945, 8.181], [9.068, -8.627, 8.181], [1.405, -1.991, 6.985], [-3.32, -7.963, 6.985], [-2.682, -4.645, 6.985], [10.472, -10.618, 6.985], [-0.511, -11.945, 6.985], [0.128, -8.627, 6.985], [0.766, -5.309, 6.985], [7.663, -6.636, 6.985], [2.937, -12.609, 6.985], [3.576, -9.29, 6.985], [4.214, -5.972, 6.985], [5.747, -16.59, 6.985], [6.386, -13.272, 6.985], [7.024, -9.954, 6.985]]}}], "run_times": ["starting structure from the learned potential PET-MAD, 2 runs (144 to 150 atoms): 43 s each on 16 vCPUs (Intel Xeon).", "r²SCAN+rVV10 relaxation in our DFT code, 2 runs (144 to 150 atoms): 1,239 to 1,692 s each on 60 vCPUs (AMD EPYC, Intel Xeon).", "r²SCAN+rVV10 single point in our DFT code, 2 runs (144 to 150 atoms): 338 to 362 s each on 60 vCPUs (AMD EPYC).", "r²SCAN+rVV10 single points on the whole and its two parts in our DFT code, 2 runs (144 to 150 atoms): 176 to 293 s each on 60 vCPUs (AMD EPYC, Intel Xeon)."]}